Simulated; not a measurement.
{"formula": "BiIrS", "space_group": "P2_13", "property": "point defect", "of": {"defect": "interstitial H"}, "method": {"name": "r²SCAN supercell at one k-point, searched from several starting structures in PBEsol, corrected for its size, and set against HSE06's band edges", "program": "VASP 6.6.1, with our DFT code for the band edges and the permittivity, and pydefect 0.10.1 for the correction", "known_error": "Hydrogen's levels were 0.07 eV from measured ones on average in eight semiconductors; formation energies were 0.5 eV off for Schottky and Frenkel pairs, nearly all in halides, and a like calculation of neutral oxygen vacancies was 0.8 eV off."}, "notes": ["This method can miss carriers that trap themselves on low-spin Co in its oxides, so it may miss one on Ir here, and a shallow level may in truth be deep.", "H₂ is taken as no richer than at 1000 K and 1 bar, and all else is at 0 K. Steam and hydrogen's other gaseous compounds are counted only as solids at 0 K, so in a crystal that hydrogen reduces easily the true formation energy is higher.", "Only its likeliest places were calculated, so a lower one may have been missed. Only the nearest neighbours are listed, so longer bonds may be left out.", "The remaining notes are on the crystal's structure and ground state.", "Without spin–orbit coupling, the gap in r²SCAN of a compound of Pb, Bi or Po can be far wider than the real one, as it is in PbTe and Bi₂Te₃.", "With spin–orbit coupling a gap in r²SCAN is usually too narrow, so it needn't be nearer the real one than the gap without."], "values": {"host_band_gap_eV": 1.4, "stable_charges": [1, 0], "transition_levels": [{"charges": "+1/0", "above_valence_band_eV": 1.39, "below_conduction_band_eV": 0.01, "kind": "shallow donor"}], "formation_energy_with_fermi_level_at_valence_band_top_eV": {"+1": 0.87, "0": 2.26, "-1": 3.85}, "formation_energy_with_fermi_level_in_mid_gap_eV": 1.57, "growth_for_these_energies": {"favours_the_defect": "most", "chemical_potentials_from_elements_at_0_K_eV": {"H": -0.71}, "in_equilibrium_with": ["H₂ gas at 1000 K and 1 bar"]}}, "structure": {"cell": {"a": 6.185}, "sites": [["Bi", "4a", 0.3711, 0.3711, 0.3711], ["Ir", "4a", 0.0217, 0.0217, 0.0217], ["S", "4a", 0.6175, 0.6175, 0.6175]], "relaxed_in": "r²SCAN", "starting_structure": "a calculated one from the Materials Project"}, "ground_state": {"method": "r²SCAN", "program": "our DFT code", "energy_above_hull_meV_per_atom": 0, "magnetic_order": "none"}, "notes_on_the_results": {"notes": ["Charges from +1 to −1 were calculated, in a supercell of 48 atoms whose images lie 10.7 Å apart. There, at one mean-value k-point, away from Γ, VASP relaxed 13 defect structures with PBEsol, and then, with r²SCAN, the best at each charge that the defect held. A relaxation stops, often at its first step in the second functional, once it is predicted to gain under 4 meV more in the first or 8 meV in the second, and that gain is counted. One that runs out of steps may have up to 50 meV left. The size correction (after Kumagai and Oba) uses a static permittivity of 26.", "Aligned by the mean electrostatic potential, HSE06's valence-band top lies 0.31 eV below r²SCAN's, and its conduction-band bottom 0.14 eV above r²SCAN's, whose gap is 0.94 eV with the supercell's settings. These values leave out spin–orbit coupling, which narrows the ground state's gap by 0.18 eV. Unless it is said below, a deep level stays put while those edges move, so its depth changes by that edge's shift.", "The level (+1/0) is shallow: no deeper state of its electron was found by a search that began in PBEsol, and a hydrogen-like model with a calculated band mass of 0.54 free-electron masses binds it by roughly 0.011 eV. No negative state was found to be stable in the gap (though the crossing (+1/−1) lies only 0.09 eV inside the conduction band).", "At a charge of +1, it has 1 Ir at 1.57 Å.", "At a charge of −1 it or the atoms near it can rearrange, but the best such structure that was found misses being stable by 0.19 eV where it comes nearest: it has 1 S at 1.39 Å."]}, "run_times": {"this_property": ["Our DFT code, r²SCAN single point (12 atoms, 54 k-points): 10 s on 4 vCPUs (AMD EPYC).", "Our DFT code, HSE06 single point with band energies (12 atoms, 54 k-points, bands at 4 k-points): 89 s on 16 vCPUs (AMD EPYC).", "Our DFT code, r²SCAN single point with band energies (12 atoms, 5×5×5 k-mesh, bands at 4 k-points): 10 s on 4 vCPUs (AMD EPYC).", "Our DFT code, r²SCAN DFPT Γ-point phonons, permittivity and Born charges with their ground state (12 atoms, 5×5×5 k-mesh, further k-points of its own for the field's response): 46 s on 16 vCPUs (AMD EPYC).", "pydefect, finite-size charge corrections, 13 runs: 2 to 3 s each on 4 vCPUs (Intel Xeon), summing to 27 s.", "Its runs, timed or not, include those on the perfect crystal, and any on an element, but not those behind its hull of competing phases."]}}